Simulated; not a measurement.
{"formula": "C6H13NO3", "space_group": "P-1", "property": "Bader charges", "method": {"name": "r²SCAN+rVV10, with Bader's analysis of the density", "program": "our DFT code", "known_error": "In our tests on over 100 crystals, our DFT code's and VASP's mean charges of an element differed by 0.01 e in the median, and by about 0.3 e at most, in perchlorates, where our DFT code's match a calculation with all the electrons."}, "notes": ["Sites are numbered by element in the order of the structure's list, and are given only where an element's atoms differ by 0.05 e or more.", "A Bader charge is not an oxidation state: in a salt it's usually smaller, and in an alloy it also counts how the atoms share the space.", "Our own script averages the atoms' charges, and gives any maximum of the density on a bond between two like atoms of a non-metal or metalloid to those atoms.", "The remaining notes are on the crystal's structure and ground state.", "In a crystal of molecules, the gap in r²SCAN+rVV10 was typically 35 to 45% narrower than by G₀W₀ in our tests."], "values": {"mean_charges_e": {"C": 0.54, "H": 0.12, "O": -1.23, "N": -1.17}, "charges_of_unlike_sites_e": {"C1": -0.06, "C2": 1.72, "C3": 0.51, "C4": 0.49, "C5": 0.29, "C6": 0.28, "H1": 0.03, "H2": 0.04, "H3": 0.02, "H4": 0.04, "H5": 0.02, "H6": 0.52, "H7": 0.04, "H8": 0.07, "H9": 0.08, "H10": 0.03, "H11": 0.11, "H12": 0.53, "H13": 0.08, "O1": -1.29, "O2": -1.11, "O3": -1.28}, "mean_basin_volumes_Å3": {"C": 7.6, "H": 5.7, "O": 16.0, "N": 11.0}}, "structure": {"cell": {"a": 5.772, "b": 7.042, "c": 9.478, "alpha": 83.72, "beta": 73.62, "gamma": 78.96}, "sites": [["C", "2i", -0.0091, 0.2616, 0.4235], ["C", "2i", 0.1705, 0.3937, 0.3412], ["C", "2i", 0.2064, 0.1847, 1.0043], ["C", "2i", 0.2638, 0.0363, 0.7852], ["C", "2i", 0.3605, 0.3353, 0.9255], ["C", "2i", 0.4257, 0.1773, 0.697], ["H", "2i", 0.0116, 0.2369, 1.0114], ["H", "2i", 0.0115, 0.7542, 0.4603], ["H", "2i", 0.0539, 0.1177, 0.3799], ["H", "2i", 0.1941, 0.6861, 0.5869], ["H", "2i", 0.0718, 0.0918, 0.7855], ["H", "2i", 0.1719, 0.4232, 0.7631], ["H", "2i", 0.2293, 0.1528, 0.1151], ["H", "2i", 0.2919, 0.4729, 0.9777], ["H", "2i", 0.3228, 0.8954, 0.7372], ["H", "2i", 0.383, 0.877, 0.3048], ["H", "2i", 0.4094, 0.2051, 0.5842], ["H", "2i", 0.4687, 0.4653, 0.7131], ["H", "2i", 0.4487, 0.7124, 0.0738], ["O", "2i", 0.1111, 0.5215, 0.2476], ["O", "2i", 0.2827, 0.0073, 0.9326], ["O", "2i", 0.3747, 0.3664, 0.3709], ["N", "2i", 0.3526, 0.3646, 0.7692]], "relaxed_in": "r²SCAN+rVV10", "starting_structure": "a measured one from the Crystallography Open Database"}, "ground_state": {"method": "r²SCAN+rVV10", "program": "our DFT code", "energy_above_hull_meV_per_atom": 134, "magnetic_order": "none"}, "notes_on_the_results": {"notes": ["The remaining notes are on the crystal's structure and ground state.", "Its volume ends 8% smaller than in the measured structure from which it began. The calculation leaves out thermal and zero-point expansion.", "Another structure of this formula, in space group Pna2_1, made of separate C₆H₁₁O₂N and H₂O groups, lies 53 meV per atom below the crystal."]}, "run_times": {"this_property": ["Our DFT code, r²SCAN+rVV10 single point with Bader charges (46 atoms, 112 k-points): 20 s on 16 vCPUs (AMD EPYC)."]}}